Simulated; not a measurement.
{"formula": "Ag3PTe4", "space_group": "Pmn2_1", "property": "Seebeck coefficient against doping and temperature", "of": {"carriers": "electrons"}, "method": {"name": "Boltzmann equation at a constant relaxation time, on r²SCAN's bands with spin–orbit coupling and without rVV10", "program": "The DFT code and BoltzTraP2 26.3.1", "known_error": "In our tests on six undoped semimetals at 300 K, it had the wrong sign in four, and missed the measured coefficients by 9 to 177 μV/K. In later tests with the DFT code on ScAs and WSi₂, whose bands overlap by over 1 eV, it had the right signs, and missed their small coefficients by up to 7 μV/K. In our tests on 18 doped crystals with gaps under 1 eV in r²SCAN, it missed 76 measured coefficients by 24 μV/K in the median, and nine in ten by under 100. Our checks add no k-points between the lines that a note describes, so a value can occasionally be off by several times what they show, above all where many bands cross near an edge, as in a supercell."}, "notes": ["Each mass is that of one parabolic band with as many electrons and the same conductivity or Seebeck coefficient. Those are of the electrons alone, and count the undoped crystal's own among them.", "The values without an axis are for grains of all orientations side by side.", "While one sign of carrier conducts, the coefficient depends on how the relaxation time changes with energy, and not on its length. The second set of values has scattering in proportion to the density of states, which in doped crystals missed measurements by more, nearly always falling short, and sometimes had the wrong sign.", "The highest power factor is sought among the dopings of 10¹⁷ to 10²¹ per cm³ that give the coefficient the carriers' own sign, and leave the Fermi level within 0.5 eV of the gap.", "Doping only moves the Fermi level in the static crystal's bands, which is crude at 10²¹ per cm³. Phonon drag and polarons are left out, and whether the crystal can be so doped or so heated isn't calculated.", "The remaining notes are on the crystal's structure and ground state.", "The ground state's two gaps alone don't show whether spin–orbit coupling has inverted the bands.", "r²SCAN+rVV10 puts Cu's and Ag's filled d levels too high, so such a compound's gap is typically 0.6 to 1.1 eV too narrow, and can close.", "With spin–orbit coupling a gap in r²SCAN+rVV10 is usually too narrow, unless the bands are inverted, so it needn't be nearer the real one than the gap without."], "caution": "Some of these results are doubtful; see the notes after them.", "structure": {"cell": {"a": 8.651, "b": 7.583, "c": 7.243}, "sites": [["Ag", "2a", 0, 0.1494, 0], ["Ag", "4b", 0.2335, 0.3052, 0.4507], ["P", "2a", 0, 0.819, 0.4723], ["Te", "2a", 0, 0.1173, 0.6102], ["Te", "2a", 0, 0.8065, 0.1286], ["Te", "4b", 0.2344, 0.6547, 0.5783]], "relaxed_in": "r²SCAN+rVV10", "starting_structure": "a calculated one from the Open Quantum Materials Database"}, "values": {"net_doping_per_cm3": [1e+18, 1e+19, 1e+20, 1e+21], "seebeck_coefficient_microvolt_per_K": {"300 K": [null, -163, -114, -41], "600 K": [-35, -180, -196, -76], "900 K": [1, -37, -196, -100]}, "seebeck_coefficient_with_scattering_by_density_of_states_microvolt_per_K": {"300 K": [null, null, null, -4], "600 K": [null, null, null, 21], "900 K": [-46, -46, null, null]}, "seebeck_coefficient_by_axis_microvolt_per_K": {"a": {"300 K": [null, null, -122, -49], "600 K": [null, null, -207, -85], "900 K": [17, -21, -200, -107]}, "b": {"300 K": [null, -152, -85, -27], "600 K": [-49, -171, -155, -51], "900 K": [31, -4, -154, -73]}, "c": {"300 K": [null, -170, -128, -34], "600 K": [-133, -243, -206, -71], "900 K": [-75, -112, -222, -98]}}, "conductivity_over_relaxation_time_1e18_per_ohm_m_s": {"300 K": [null, 1.1, 5.4, 28], "600 K": [0.73, 0.9, 4.3, 25], "900 K": [2.2, 2.2, 3.8, 21]}, "conductivity_over_relaxation_time_by_axis_1e18_per_ohm_m_s": {"a": {"300 K": [null, null, 8.0, 48], "600 K": [null, null, 6.7, 43], "900 K": [3.8, 3.8, 6.2, 37]}, "b": {"300 K": [0.2, 0.96, 4.1, 12], "600 K": [0.48, 0.64, 2.8, 11], "900 K": [1.4, 1.4, 2.2, 9.1]}, "c": {"300 K": [null, 0.76, 4.1, 23], "600 K": [0.43, 0.62, 3.4, 20], "900 K": [1.3, 1.4, 2.9, 17]}}, "undoped_seebeck_coefficient_microvolt_per_K": {"300 K": null, "600 K": -13, "900 K": 5}, "undoped_seebeck_coefficient_with_scattering_by_density_of_states_microvolt_per_K": {"300 K": null, "600 K": null, "900 K": -46}, "undoped_seebeck_coefficient_by_axis_microvolt_per_K": {"a": {"300 K": null, "600 K": null, "900 K": 21}, "b": {"300 K": null, "600 K": -28, "900 K": 35}, "c": {"300 K": -184, "600 K": -112, "900 K": -71}}, "undoped_conductivity_over_relaxation_time_1e18_per_ohm_m_s": {"300 K": null, "600 K": 0.73, "900 K": 2.2}, "undoped_conductivity_over_relaxation_time_by_axis_1e18_per_ohm_m_s": {"a": {"300 K": null, "600 K": null, "900 K": 3.8}, "b": {"300 K": null, "600 K": 0.48, "900 K": 1.4}, "c": {"300 K": 0.055, "600 K": 0.42, "900 K": 1.3}}, "undoped_carriers_of_each_sign_per_cm3": {"300 K": 2.7e+17, "600 K": 5.8e+18, "900 K": 2.7e+19}, "fermi_level_above_the_conduction_band_bottom_eV": {"300 K": [0.02, 0.1, 0.18, 0.34], "600 K": [-0.02, 0.02, 0.14, 0.32], "900 K": [-0.04, -0.03, 0.07, 0.3]}, "conductivity_mass_in_electron_masses": {"300 K": [null, 0.26, 0.52, 1.0], "600 K": [0.46, 0.49, 0.66, 1.1], "900 K": [0.79, 0.8, 0.88, 1.3]}, "seebeck_mass_in_electron_masses": {"300 K": [null, 0.32, 0.91, 1.4], "600 K": [0.62, 0.68, 1.0, 1.3], "900 K": [1.0, 1.0, 1.1, 1.2]}, "highest_power_factor_over_relaxation_time_1e10_W_per_m_K2_s": {"300 K": null, "600 K": 20, "900 K": 27}, "doping_at_that_power_factor_per_cm3": {"300 K": null, "600 K": 3e+20, "900 K": 4e+20}, "seebeck_coefficient_at_that_power_factor_microvolt_per_K": {"300 K": null, "600 K": -136, "900 K": -151}, "with_a_coefficient_of_at_least_100_microvolt_per_K": {"highest_power_factor_over_relaxation_time_1e10_W_per_m_K2_s": {"300 K": null}, "doping_at_that_power_factor_per_cm3": {"300 K": null}, "seebeck_coefficient_at_that_power_factor_microvolt_per_K": {"300 K": null}}, "gap_of_these_bands_eV": 0.08}, "ground_state": {"method": "r²SCAN+rVV10", "program": "dft", "energy_above_hull_meV_per_atom": 83, "magnetic_order": "none"}, "notes_on_the_results": {"notes": ["The undoped crystal's own electrons and holes change the coefficient by 10 μV/K or more up to 10¹⁸ per cm³ at 300 K, up to 10¹⁹ at 600 K and up to 10²⁰ at 900 K, and the second set's often at heavier doping and lower temperature too. Those values, of which some even have their sign reversed, hang on the gap, and on giving electrons and holes the same relaxation time. r²SCAN usually makes a gap too narrow. HSE06 gives these bands a gap of 0.52 eV.", "The bands have a gap of 0.08 eV, against a gap of 0.18 eV without spin–orbit coupling. A narrow gap or an overlap can change much with the method, and these results with it.", "Within 0.3 eV of their bottom, the conduction bands have minima at Γ (one valley), at a point near k = (0, 0.02, 0.38) (2 valleys, 0.12 eV higher) and at the zone-boundary point k = (0, 0, 0.5) (one valley, in one spin–orbit branch, 0.17 eV higher). Here k is in the reciprocal axes of the conventional cell. Valleys with a barrier of under 15 meV between them count as one. Where the coupling parts the spins, a valley that is named for a point may lie beside it. Where two bands cross, the interpolation can make the crossing look like a valley.", "The sums count the calculated bands' states within 1.2 eV of the band edges, with BoltzTraP2's limit on the Fermi function's argument (fd._FD_XMAX) set to 60. For the second set, our script finds the mean squared velocity at each energy in bins of 0.005 meV, on up to eight randomly shifted k-meshes.", "BoltzTraP2 interpolated the bands from 650 k-points that symmetry leaves distinct, and misses further points near the edges by about 2 meV. The crystal's lattice planes lie up to 8.7 Å apart, so each k-point near a band edge was put on a line of 12 across the zone, at right angles to those planes. As a check, the sums were repeated with lines of half as many, and with a Fourier series that is smoother from one line to the next, and on a coarser mesh of the interpolated bands, each time with other random shifts. That changes the given tables of Seebeck coefficients and conductivities by 5% or less, with a coefficient's size taken as at least 86 μV/K and at most 500. Any that it changes by over 5%, or doesn't give, is null, as is an axis's coefficient wherever its conductivity is. So is any mass or power factor that rests on one, or itself changes by over 10%, or whose best doping isn't settled.", "The undoped values hang on the gap, and the coefficient above all on the assumption that electrons and holes have the same relaxation time. At 900 K the two sets disagree even in its sign, so the bands alone don't settle it."]}, "run_times": {"this_property": ["r²SCAN single point, 2 runs (16 atoms): 11 s (24 k-points) and 36 s (96 k-points) on 4 vCPUs (AMD EPYC).", "r²SCAN single point with band energies, 4 runs (16 atoms, 48 k-points): from 21 s (bands at 1 k-point) to 2.2 min (bands at 74 k-points) on 4 vCPUs, summing to 3.8 min.", "r²SCAN+SOC single point with band energies (16 atoms, 48 k-points, bands at 26 k-points): 3.4 min on 4 vCPUs (Intel Xeon).", "r²SCAN+SOC single point with band energies, 3 runs (16 atoms, 48 k-points): from 35 s (bands at 21 k-points) to 83 s (bands at 88 k-points) on 16 vCPUs (AMD EPYC), summing to 2.8 min.", "r²SCAN+SOC single point with band energies, 4 runs (16 atoms, 48 k-points): from 3.0 min (bands at 128 k-points) to 5.2 min (bands at 127 k-points) on 16 vCPUs (Intel Xeon), summing to 17 min.", "BoltzTraP2, band interpolation and Boltzmann transport, 4 runs (16 atoms, 16 bands): from 15 s to 44 s (both of those: 650 irreducible k-points) on 4 vCPUs (Intel Xeon), summing to 2.0 min.", "BoltzTraP2, band interpolation and search for valleys (16 atoms, 16 bands, 147 irreducible k-points): 8 s on 4 vCPUs (AMD EPYC).", "Together these used 5.8 vCPU-hours."]}}